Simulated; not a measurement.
{"formula": "C10H16O10Zn", "space_group": "P-1", "property": "Seebeck coefficient against doping and temperature", "of": {"carriers": "electrons"}, "method": {"name": "Boltzmann equation at a constant relaxation time, on r²SCAN's bands with spin–orbit coupling and without rVV10", "program": "The DFT code and BoltzTraP2 26.3.1", "known_error": "In our only tests with gaps over 1 eV in r²SCAN, on three oxides and TiCoSb, whose gaps reach 2.2 eV, it fell short of all 14 measured coefficients, typically by a third. Our checks add no k-points between the lines that a note describes, so a value can occasionally be off by several times what they show, above all where many bands cross near an edge, as in a supercell."}, "notes": ["Each mass is that of one parabolic band with as many electrons and the same conductivity or Seebeck coefficient.", "While one sign of carrier conducts, the coefficient depends on how the relaxation time changes with energy, and not on its length. The second set of values has scattering in proportion to the density of states, which in doped crystals missed measurements by more, nearly always falling short, and sometimes had the wrong sign.", "The highest power factor is sought among the dopings of 10¹⁷ to 10²¹ per cm³ that give the coefficient the carriers' own sign, and leave the Fermi level within 0.5 eV of the gap.", "Doping only moves the Fermi level in the static crystal's bands, which is crude at 10²¹ per cm³. Phonon drag and polarons are left out, and whether the crystal can be so doped or so heated isn't calculated.", "The remaining notes are on the crystal's structure and ground state.", "The gap in r²SCAN+rVV10 is typically 20 to 30% too narrow, by our tests."], "caution": "Some of these results are doubtful; see the notes after them.", "structure": {"cell": {"a": 4.831, "b": 5.537, "c": 11.753, "alpha": 93.95, "beta": 94.43, "gamma": 94.96}, "sites": [["Zn", "1a", 0, 0, 0], ["H", "2i", 0.0392, 0.7013, 0.6462], ["H", "2i", 0.1596, 0.6877, 0.8426], ["H", "2i", 0.2181, 0.362, 0.9251], ["H", "2i", 0.278, 0.727, 0.3897], ["H", "2i", 0.3322, 0.3678, 0.5101], ["H", "2i", 0.3812, 0.9192, 0.8428], ["H", "2i", 0.4484, 0.2875, 0.0196], ["H", "2i", 0.4934, 0.5658, 0.3001], ["C", "2i", 0.0217, 0.8325, 0.5821], ["C", "2i", 0.1891, 0.2057, 0.5063], ["C", "2i", 0.1831, 0.7494, 0.2105], ["C", "2i", 0.2121, 0.038, 0.5891], ["C", "2i", 0.391, 0.7343, 0.3127], ["O", "2i", 0.0366, 0.3913, 0.7951], ["O", "2i", 0.2634, 0.8229, 0.8903], ["O", "2i", 0.2469, 0.9006, 0.1393], ["O", "2i", 0.2531, 0.3177, 1.0047], ["O", "2i", 0.411, 0.0599, 0.6789]], "relaxed_in": "r²SCAN+rVV10", "starting_structure": "a measured one from the Crystallography Open Database"}, "values": {"net_doping_per_cm3": [1e+18, 1e+19, 1e+20, 1e+21], "seebeck_coefficient_microvolt_per_K": {"300 K": [-640, -442, -248, -78], "600 K": [-707, -509, -311, -113], "900 K": [-732, -533, -334, -130]}, "seebeck_coefficient_with_scattering_by_density_of_states_microvolt_per_K": {"300 K": [-597, -399, -206, -92], "600 K": [-698, -500, -305, -130], "900 K": [-736, -538, -340, -144]}, "seebeck_coefficient_by_axis_microvolt_per_K": {"best conducting": {"300 K": [-650, -452, -259, -87], "600 K": [-717, -518, -320, -120], "900 K": [-738, -540, -341, -135]}, "second": {"300 K": [-602, -404, -207, -8], "600 K": [-650, -452, -252, -45], "900 K": [-677, -478, -279, -74]}, "third": {"300 K": [-666, -468, -268, -38], "600 K": [-686, -488, -287, -66], "900 K": [-700, -501, -301, -88]}}, "conductivity_over_relaxation_time_1e18_per_ohm_m_s": {"300 K": [0.011, 0.11, 1.1, 9.1], "600 K": [0.0095, 0.095, 0.94, 8.3], "900 K": [0.0084, 0.084, 0.83, 7.5]}, "conductivity_over_relaxation_time_by_axis_1e18_per_ohm_m_s": {"best conducting": {"300 K": [0.027, 0.27, 2.6, 24], "600 K": [0.024, 0.24, 2.4, 23], "900 K": [0.022, 0.22, 2.2, 21]}, "second": {"300 K": [0.0073, 0.073, 0.68, 3.1], "600 K": [0.0041, 0.041, 0.39, 2.2], "900 K": [0.0028, 0.028, 0.27, 1.7]}, "third": {"300 K": [3e-05, 0.00031, 0.0032, 0.027], "600 K": [2.6e-05, 0.00026, 0.0025, 0.019], "900 K": [2e-05, 0.0002, 0.0019, 0.015]}}, "fermi_level_above_the_conduction_band_bottom_eV": {"300 K": [-0.13, -0.07, -0.01, 0.09], "600 K": [-0.32, -0.2, -0.08, 0.08], "900 K": [-0.52, -0.34, -0.16, 0.06]}, "conductivity_mass_in_electron_masses": {"300 K": [2.5, 2.5, 2.6, 3.1], "600 K": [3.0, 3.0, 3.0, 3.4], "900 K": [3.4, 3.4, 3.4, 3.8]}, "seebeck_mass_in_electron_masses": {"300 K": [3.1, 3.1, 3.1, 2.7], "600 K": [2.6, 2.6, 2.6, 2.1], "900 K": [2.1, 2.1, 2.1, 1.7]}, "highest_power_factor_over_relaxation_time_1e10_W_per_m_K2_s": {"300 K": 8.4, "600 K": 13, "900 K": 15}, "doping_at_that_power_factor_per_cm3": {"300 K": 3e+20, "600 K": 4e+20, "900 K": 5e+20}, "seebeck_coefficient_at_that_power_factor_microvolt_per_K": {"300 K": -157, "600 K": -183, "900 K": -190}, "gap_of_these_bands_eV": 3.38}, "ground_state": {"method": "r²SCAN+rVV10", "program": "dft", "energy_above_hull_meV_per_atom": 148, "magnetic_order": "none"}, "notes_on_the_results": {"notes": ["The bands have a gap of 3.38 eV, against a gap of 3.38 eV without spin–orbit coupling.", "Within 0.3 eV of their bottom, the conduction bands have minima at the zone-boundary point k = (0, 0, 0.5) (one valley) and at the zone-boundary point k = (0.5, 0, −0.5) (one valley, 0.04 eV higher). Here k is in the reciprocal axes of the conventional cell. Valleys with a barrier of under 15 meV between them count as one. Where two bands cross, the interpolation can make the crossing look like a valley.", "The sums count the calculated bands' states within 1.2 eV of the band edges, with BoltzTraP2's limit on the Fermi function's argument (fd._FD_XMAX) set to 60. For the second set, our script finds the mean squared velocity at each energy in bins of 0.005 meV, on up to eight randomly shifted k-meshes.", "BoltzTraP2 interpolated the bands from 604 k-points that symmetry leaves distinct, and misses further points near the edges by about 1 meV. The crystal's lattice planes lie up to 11.7 Å apart, so each k-point near a band edge was put on a line of 12 across the zone, at right angles to those planes. As a check, the sums were repeated with lines of half as many, and with a Fourier series that is smoother from one line to the next, each time with other random shifts. That changes the given tables of Seebeck coefficients and conductivities by 1% or less, with a coefficient's size taken as at least 86 μV/K and at most 500.", "The values without an axis are for grains of all orientations side by side. In so low a symmetry the axes are the conductivity's principal ones, which are found anew at each doping and temperature. It can conduct under 5% as well along the third as it does at best, so the coefficient there is of little use.", "The remaining notes are on the crystal's structure and ground state.", "Its volume ends 7% smaller than in the measured structure from which it began. The calculation leaves out thermal and zero-point expansion."]}, "run_times": {"this_property": ["r²SCAN single point, 2 runs (37 atoms): 7 s (32 k-points) and 13 s (144 k-points) on 16 vCPUs (AMD EPYC).", "r²SCAN single point with band energies, 2 runs (37 atoms, 32 k-points): 9 s (bands at 45 k-points) and 15 s (bands at 132 k-points) on 16 vCPUs (AMD EPYC).", "r²SCAN+SOC single point with band energies, 2 runs (37 atoms, 32 k-points): 1.7 min (bands at 74 k-points) and 1.9 min (bands at 207 k-points) on 16 vCPUs (Intel Xeon).", "r²SCAN+SOC single point with band energies, 2 runs (37 atoms, 32 k-points): 3.2 min (bands at 181 k-points) and 3.8 min (bands at 180 k-points) on 16 vCPUs (Intel Xeon).", "BoltzTraP2, band interpolation and Boltzmann transport, 3 runs (37 atoms, 4 bands): from 12 s (304 irreducible k-points) to 18 s (604 irreducible k-points) on 4 vCPUs (Intel Xeon), summing to 45 s.", "BoltzTraP2, band interpolation and search for valleys (37 atoms, 4 bands, 249 irreducible k-points): 2 s on 4 vCPUs (Intel Xeon).", "Together these used 3.1 vCPU-hours."]}}